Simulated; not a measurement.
{"title": "Selective deposition: TiBr₄ [titanium tetrabromide] on a layer of the inhibitor SiMe₃(NMe₂) [(dimethylamino)trimethylsilane] on amorphous SiO₂ with 4.1 OH per nm²", "layer": {"each_molecule_binds_by": "SiMe₃(NMe₂) + H* → SiC₃H₉* + C₂H₇N", "molecules_in_the_full_cell": 4, "molecules_per_nm2": 2.8, "note": "The layer is taken as given here, whether or not it would form and last at a process's temperature."}, "notation": "A star marks what is bound to the surface, and an inhibitor's group is written as its formula in square brackets.", "series": [{"series": "Selective deposition: TiBr₄ [titanium tetrabromide] on a layer of SiMe₃(NMe₂) [(dimethylamino)trimethylsilane] on each surface", "what_changes": "the surface"}, {"series": "Selective deposition: each precursor on a layer of SiMe₃(NMe₂) [(dimethylamino)trimethylsilane] on amorphous SiO₂ with 4.1 OH per nm²", "what_changes": "the precursor"}, {"series": "Selective deposition: TiBr₄ [titanium tetrabromide] on a layer of each inhibitor on amorphous SiO₂ with 4.1 OH per nm²", "what_changes": "the inhibitor"}], "method": {"slab": "The slab was cut from a glass that the learned potential PET-MAD-S 1.6 quenched from the melt, and that r²SCAN+rVV10 relaxed to zero stress. Its lower part is held, and the cut bonds there are capped with H or OH. That potential chose which silanols to condense, and annealed the top, and r²SCAN+rVV10 then chose among several forms. Learned potentials proposed the layer's packing. For this record DFT relaxed all but the 34 held atoms of the slab's 149 (Si₃₃C₁₂H₄₄O₆₀), in a periodic cell of 12.05 by 12.04 Å at 91° (1.45 nm²) that is 30 Å high. Those atoms and that height are the full layer's.", "dft": "Plane-wave PAW DFT, with a cutoff of 540 eV (around which the plane waves fade out), the Γ point alone, Gaussian smearing of 0.01 eV and a dipole correction. Each gas is one molecule in a box, at the same cutoff. Structures were converged on r²SCAN+rVV10's own forces, to 0.05 eV/Å, or at worst 0.1, unless a doubt says otherwise, by our optimiser, in which a learned potential only chooses the next point. Each energy is then a single point with a search for lower electronic states, magnetic ones included. The values in HSE06-D3(BJ), optB88-vdW, rev-vdW-DF2 and ωB97M-V are such single points on r²SCAN+rVV10's structures, and not those methods' own minima or saddles.", "search": "The structures were proposed by the potential PET-MAD (PET-MAD-S 1.6, learned from r²SCAN without spin), with D3(BJ) added. For binding, the whole precursor was dropped on the layer from up to 32 starts, and the lowest were briefly annealed with the layer. A reaction's own start counts as bound too, unless the potential's way in to it has a hump that would hinder it. A lower start behind such a hump is noted, or listed as a reaction if it binds by over 1.8 eV. Each search's energies count from the lowest, in DFT, of a few forms of the layer alone, among them any lower one that it had itself made. These reactions were searched, unless a note says otherwise: the sort that is fastest on the clean face and up to two others, at the roomiest places that the layer leaves, and the likeliest of a few sorts of attack on the inhibitor. For each, the precursor was lowered into the layer from up to 32 starts, held with its bonds half made, and annealed. The lowest structures were climbed to saddles, or scanned along those bonds. Where the top was low, the precursor was also drawn back out by stages, to look for a higher point on its way in. DFT then converged the best path's top and its products, but didn't follow the path between them. A saddle has a negative curvature in DFT along the reacting bonds, and may have soft unstable motions besides. Where none was reached, the top is a structure that springs held, without the springs' energy, which can lie above or below the true saddle. Where the way in has a top too, the values are for the one whose free energy at 500 K is estimated to be higher, and each rate takes whichever is higher by its own method and temperature. A second learned potential also annealed some of the best structures, and its structure is used where DFT found that clearly lower. A lower pose or path, or another reaction altogether, may exist.", "states": "All of these are r²SCAN+rVV10's, unless a key names another method. An atom's number is its place in the cell, and a bonded neighbour is any atom within about 1.3 times the sum of the covalent radii, which at a saddle can be a mere contact. Energies count from the surface before the step, with any arriving gas far away. A slab's gap and edges are those of the whole thin slab at its k-points, surface states and underside included, so they aren't the material's own. The dipole is the whole cell's, and is positive where its positive end is on top. The room above a site is the mean distance to the inhibitors' nearest heavy atom from points 1.5, 3 and 4.5 Å above it, each counted up to 6 Å. Positions are those of the precursor and the atoms that hold it, with the vacuum along +z.", "rates": "Rates are by transition-state theory, from each named method's energies on r²SCAN+rVV10's structures, with a value for each temperature. The spread is the range of the methods' logarithms. rev-vdW-DF2 and optB88-vdW are close kin, so their agreement shows little. Gases are ideal, with their translation, rigid rotation, symmetry number and spin. Calculated vibrations are r²SCAN+rVV10's harmonic ones, of the whole molecule and of the surface's light atoms that it engages. A small imaginary one counts as real, and any under 50 cm⁻¹ is raised to that. Vibrations from the clean face are r²SCAN+rVV10's harmonic ones for the same sort of state without the inhibitor, so they leave out any entropy that crowding takes. Estimated vibrations come from a rule of ours, which turns a gas's rigid motions into soft vibrations and is fitted to calculated ones, so their prefactors are only typical ones. On 919 calculated states, most of them outside that fit, it misses the free energy's thermal part by 12% on average (about 13-fold in a rate at 280 °C), and by far more with bulky ligands, so it's shifted to match a like calculated state where there is one. Every site is taken to cover 0.2 nm², to match the calculated one, to ignore its neighbours and to trap each molecule that strikes it while it's empty. Desorption follows from that by detailed balance. “At once” marks a constant over kT/h, about 10¹³ s⁻¹, where this theory fails and no spread is given. A reaction's rate is how fast an unreacted site is converted for good, if that were its only reaction. A product can fall back until its by-product leaves, or until a further step uses it up, which is assumed to take a second. Only the time that a site spends unreacted is counted, so a rate can exceed that step's. The rate includes the wait for a molecule, so it can't exceed the collisions, and methods that all reach that limit may still differ on the barrier. Tunnelling, other conformers and a weakly bound molecule's free gliding are left out, so the spread isn't the whole error. These are single steps on an ideal face, and not rates of growth."}, "known_errors": ["This method's transition states missed our check against measurements: r²SCAN+rVV10 put 18 of 19, mostly of small molecules on silicon and metals, lower against the gas than experiments do, and was off by 0.38 eV on average (76% of their mean size, or 3.7 decades in a rate at 250 °C), and rev-vdW-DF2 by 0.30 eV (59%). A second check judged r²SCAN+rVV10's mean errors by pass marks that we fixed beforehand. Its measurements are mostly of small molecules, and its desorptions mostly of weakly bound ones, near 200 K. The 55 free-energy barriers to desorption from metals were 22% off, mostly too high, which passes, but is no better than guessing one value for all (rev-vdW-DF2 was 30% off, mostly too low, and misses). Without Au and Ag r²SCAN+rVV10's error is 32%, which would miss. The 31 on bare oxides and graphite were 18% off, which passes (rev-vdW-DF2 was 29% off, and misses). The 20 prefactors of desorption were 1.5 decades off, mostly too high, which only just passes, but is no better than guessing one value for all. The 16 free-energy barriers to a first reaction on metals were 26% off, mostly too low, which misses (rev-vdW-DF2 was 26% off, mostly too low, and misses). The 14 free-energy barriers to a layer's decomposition on metals were 51% off, mostly too high, which misses, and is no better than guessing one value for all (rev-vdW-DF2 was 50% off, and misses). The worst was four times too high, in a perfect layer that left its fragments no free site, and 3 more layers gave no value. The 10 chances that a precursor reacts at a collision were 4.2 decades off, too high in 8, which misses, and is no better than guessing one value for all (rev-vdW-DF2 was 4.0 decades off, too high in 8, and misses). About half of those references are our estimates from the dose that saturates a face, whereas the calculation is for its best site. The 12 chances that H₂ or CH₄ reacts at a collision with a metal were 1.6 decades off, too high in 12, which passes (rev-vdW-DF2 was 1.0 decades off, too high in 10, and passes). The 43 full layers' densities were 27% off, which misses. On metals the outcome was right for 42 of 43 molecules that react on heating, and 18 of 27 that leave whole, which misses. Another 5 of its slowest cases hadn't ended. No rate was checked for a precursor of Mo, Ru or Hf, on a native oxide, or for any precursor on a layer.", "The layer is one packing in a small periodic cell, on an ideal slab, and a missing molecule repeats in every cell. A real layer has a range of gaps, and boundaries and dirt, and can spread aside to make room. A co-reactant can also change it, as by hydrolysing a silane's remaining ligands. So these numbers don't say whether a real film grows. No barrier in a layer has been checked against a measurement.", "Forty cases on layers were searched again, from another seed and with twice the effort. In r²SCAN+rVV10, 76 bound states moved by 0.06 eV on average (5% of the binding), and three were lower by 0.2 to 0.9 eV. 126 reactions' tops moved by 0.15 eV (13% of their mean distance from the gas's level): 12 were lower by 0.2 to 1.3 eV, and 14 higher by 0.2 to 1.0. So the fastest rate at 250 °C moved over a hundredfold on 17 of 75 faces. Both searches share their potentials and their rules for sites, and can miss the same path.", "Outside the rates, energies are electronic ones, extrapolated to no smearing, with no zero-point, thermal or entropy terms and no spin–orbit coupling. They hold for this slab and coverage, and the slab's size wasn't varied for this case.", "These are calculated steps on ideal slabs, and no forecast of whether or where a film grows, even where the methods agree. A rule that we built on such steps called 22 of 50 published cases of selective deposition rightly (44%), where always saying “no selectivity” gets 25.", "The SiO₂ slab isn't in its lowest form. The values here count from the slab as it was prepared, unless they say otherwise."], "doubts": ["This is one patch of 1.5 nm² of one glass, whose sites differ from each other and from other patches'. It has strained small rings, and hollows about 5 Å deep."], "on_the_full_layer": {"the_layer_alone": {"room_above_the_roomiest_site_Å": 3.2, "gap_eV": {"r²SCAN+rVV10": 5.7, "HSE06-D3(BJ)": 6.59}, "band_edges_from_the_vacuum_eV": {"r²SCAN+rVV10": {"highest_filled": -6.93, "lowest_empty": -1.22}, "HSE06-D3(BJ)": {"highest_filled": -7.57, "lowest_empty": -0.97}}, "dipole_e_Å": 0.06}, "binding": {"value": {"quantity": "adsorption energy of the whole precursor, which is negative where it binds", "eV": {"r²SCAN+rVV10": -0.47, "HSE06-D3(BJ)": -0.68, "optB88-vdW": -0.66, "rev-vdW-DF2": -0.41, "ωB97M-V": -0.56}, "agreement": "The slab's 5 methods with dispersion agree on the sign, and span 0.27 eV, or 57% of r²SCAN+rVV10's value."}, "held_by": "no bond or hydrogen bond, going by distances", "shortest_distances_Å": {"its Br to an inhibitor's H": 2.79}, "height_of_its_Ti_above_the_undisturbed_layer's_highest_heavy_atom_Å": 1.3, "bader_charge_of_the_bound_molecule_e": 0.02}, "reactions": [{"sort": "exchange of its Br with the face's O–H", "equation": "O–H* + TiBr₄ → O–TiBr₃* + HBr", "outcome": "DFT converged a saddle, which in the learned potential leads from the whole precursor to the products. On the way in between the inhibitors, the potential found no hump that lay above both its own top of the reaction and a level 1.1 eV under the gas.", "values": [{"quantity": "energy of the saddle, from the layer and the gas apart", "eV": {"r²SCAN+rVV10": 1.64, "HSE06-D3(BJ)": 1.53, "optB88-vdW": 1.54, "rev-vdW-DF2": 1.85, "ωB97M-V": 1.45}, "agreement": "The slab's 5 methods with dispersion agree on the sign, and span 0.40 eV, or 24% of r²SCAN+rVV10's value."}, {"quantity": "barrier, from the bound precursor to the saddle", "eV": {"r²SCAN+rVV10": 2.11, "HSE06-D3(BJ)": 2.21, "optB88-vdW": 2.19, "rev-vdW-DF2": 2.26, "ωB97M-V": 2.01}, "agreement": "The slab's 5 methods with dispersion span 0.25 eV, or 12% of r²SCAN+rVV10's value."}, {"quantity": "that top less the same reaction's on the clean face, each from its own reactants apart, in its own cell and at its own best site, which needn't be the same one", "eV": {"r²SCAN+rVV10": 1.88, "HSE06-D3(BJ)": 1.87, "optB88-vdW": 1.77, "rev-vdW-DF2": 1.95, "ωB97M-V": 1.62}, "agreement": "The slab's 5 methods with dispersion agree on the sign, and span 0.33 eV, or 18% of r²SCAN+rVV10's value."}, {"quantity": "reaction energy with all the products on the surface, from the layer and the gas apart", "eV": {"r²SCAN+rVV10": 0.63, "HSE06-D3(BJ)": 0.47, "optB88-vdW": 0.53, "rev-vdW-DF2": 0.83, "ωB97M-V": 0.37}, "agreement": "The slab's 5 methods with dispersion agree on the sign, and span 0.46 eV, or 73% of r²SCAN+rVV10's value."}, {"quantity": "reaction energy with its last product in the gas, from the layer and the gas apart", "eV": {"r²SCAN+rVV10": 0.93, "HSE06-D3(BJ)": 0.79, "optB88-vdW": 0.85, "rev-vdW-DF2": 1.09, "ωB97M-V": 0.65}, "agreement": "The slab's 5 methods with dispersion agree on the sign, and span 0.44 eV, or 47% of r²SCAN+rVV10's value."}], "states": [{"state": "the reaction's top", "energy_eV": 1.64, "lengths_Å": {"H95–Br152": 1.53, "Ti150–O94": 1.93, "O94–H95": 1.46, "Ti150–Br152": 3.06}, "height_of_its_Ti_above_the_undisturbed_layer's_highest_heavy_atom_Å": -1.1, "bonded_neighbours_Å": {"O94": "Si72 1.65, Ti150 1.93", "H95": "Br152 1.53", "Ti150": "O94 1.93, Br154 2.31, Br153 2.35, Br151 2.37, Br152 3.06", "Br152": "H95 1.53, Ti150 3.06"}, "bader_charges_e": {"O94": -1.43, "H95": 0.36, "Ti150": 2.0, "Br152": -0.38}, "gap_eV": {"r²SCAN+rVV10": 2.4, "HSE06-D3(BJ)": 3.37}, "dipole_e_Å": -0.37}, {"state": "the products on the surface", "energy_eV": 0.63, "lengths_Å": {"H95–Br152": 1.44, "Ti150–O94": 1.84, "O94–H95": 4.96, "Ti150–Br152": 4.83}, "height_of_its_Ti_above_the_undisturbed_layer's_highest_heavy_atom_Å": -1.3, "bonded_neighbours_Å": {"O94": "Si72 1.62, Ti150 1.84", "H95": "Br152 1.44", "Ti150": "O94 1.84, O96 2.22, Br154 2.32, Br153 2.37, Br151 2.48", "Br152": "H95 1.44"}, "bader_charges_e": {"O94": -1.42, "H95": 0.18, "Ti150": 2.06, "Br152": -0.22}, "gap_eV": {"r²SCAN+rVV10": 2.53, "HSE06-D3(BJ)": 3.47}, "dipole_e_Å": -0.68}, {"state": "the surface without what leaves", "energy_eV": 0.93, "lengths_Å": {"Ti150–O94": 1.85}, "height_of_its_Ti_above_the_undisturbed_layer's_highest_heavy_atom_Å": -1.3, "bonded_neighbours_Å": {"O94": "Si72 1.62, Ti150 1.85", "Ti150": "O94 1.85, O96 2.22, Br154 2.32, Br153 2.38, Br151 2.45"}, "bader_charges_e": {"O94": -1.43, "Ti150": 2.05}, "gap_eV": {"r²SCAN+rVV10": 2.5, "HSE06-D3(BJ)": 3.44}, "dipole_e_Å": -0.48}]}, {"sort": "an attack across the Si–O bond that anchors the inhibitor", "equation": "O–[C₃H₉Si]* + TiBr₄ → O–TiBr₃* + [C₃H₉Si]Br"}], "rates": {"celsius": [250, 400, 550], "gas_pressure_Pa": 10, "log10_collisions_with_a_site_per_second": [4.1, 4.0, 4.0], "the_whole_molecule": {"vibrations": "estimated", "entropy_of_adsorption_J_per_mol_K_at_400_C_and_1_bar": -172, "desorption": {"log10_rate_constant_per_second": {"r²SCAN+rVV10": ["at once", "at once", "at once"], "rev-vdW-DF2": ["at once", "at once", "at once"], "optB88-vdW": [11.8, 13.0, "at once"], "HSE06-D3(BJ)": [11.6, 12.8, "at once"], "ωB97M-V": [12.7, "at once", "at once"]}}, "log10_share_of_sites_taken_if_it_did_not_react": {"r²SCAN+rVV10": [-9.5, -10.3, -10.8], "rev-vdW-DF2": [-10.1, -10.8, -11.2], "optB88-vdW": [-7.7, -8.9, -9.7], "HSE06-D3(BJ)": [-7.5, -8.8, -9.5], "ωB97M-V": [-8.7, -9.6, -10.2], "spread": [2.6, 2.0, 1.7]}}, "reactions": [{"equation": "O–H* + TiBr₄ → O–TiBr₃* + HBr", "vibrations": "from the clean face and estimated", "over_its_transition_state_from_the_bound_molecule": {"log10_prefactor_per_second_at_400_C": 12.1, "log10_rate_constant_per_second": {"r²SCAN+rVV10": [-7.2, -2.9, -0.1], "rev-vdW-DF2": [-8.6, -4.0, -1.1], "optB88-vdW": [-7.9, -3.5, -0.6], "HSE06-D3(BJ)": [-8.1, -3.6, -0.7], "ωB97M-V": [-6.2, -2.1, 0.5], "spread": [2.4, 1.9, 1.6]}}, "log10_rate_per_site_per_second_if_it_were_the_only_reaction": {"r²SCAN+rVV10": [-16.7, -13.2, -10.9], "rev-vdW-DF2": [-18.7, -14.8, -12.2], "optB88-vdW": [-15.7, -12.4, -10.3], "HSE06-D3(BJ)": [-15.6, -12.4, -10.3], "ωB97M-V": [-14.9, -11.8, -9.8], "spread": [3.8, 3.0, 2.4]}}, {"equation": "O–[C₃H₉Si]* + TiBr₄ → O–TiBr₃* + [C₃H₉Si]Br, where the inhibitor's group is in square brackets", "vibrations": "estimated", "over_its_transition_state_from_the_bound_molecule": {"log10_prefactor_per_second_at_400_C": 12.1, "arrhenius_activation_energy_eV_at_400_C": {"r²SCAN+rVV10": 1.94, "rev-vdW-DF2": 1.99, "optB88-vdW": 1.92, "HSE06-D3(BJ)": 1.97, "ωB97M-V": 1.79}, "log10_rate_constant_per_second": {"r²SCAN+rVV10": [-6.6, -2.4, 0.3], "rev-vdW-DF2": [-7.1, -2.8, -0.1], "optB88-vdW": [-6.4, -2.3, 0.4], "HSE06-D3(BJ)": [-6.9, -2.6, 0.0], "ωB97M-V": [-5.2, -1.3, 1.1], "spread": [1.9, 1.5, 1.2]}}, "log10_reverse_rate_constant_per_second": {"r²SCAN+rVV10": [-1.9, 1.5, 3.6], "rev-vdW-DF2": [0.0, 2.9, 4.8], "optB88-vdW": [-0.4, 2.6, 4.5], "HSE06-D3(BJ)": [-2.4, 1.0, 3.3], "ωB97M-V": [-2.9, 0.7, 3.0], "spread": [2.9, 2.2, 1.8]}, "log10_chance_that_a_colliding_molecule_reacts_before_it_leaves": {"r²SCAN+rVV10": [-20.2, -16.7, -14.5], "rev-vdW-DF2": [-21.3, -17.6, -15.2], "optB88-vdW": [-18.2, -15.2, -13.3], "HSE06-D3(BJ)": [-18.5, -15.4, -13.4], "ωB97M-V": [-17.9, -15.0, -13.1], "spread": [3.4, 2.6, 2.1]}, "log10_rate_per_site_per_second_if_it_were_the_only_reaction": {"r²SCAN+rVV10": [-16.1, -12.7, -10.5], "rev-vdW-DF2": [-17.2, -13.6, -11.2], "optB88-vdW": [-14.1, -11.2, -9.3], "HSE06-D3(BJ)": [-14.4, -11.4, -9.5], "ωB97M-V": [-13.8, -11.0, -9.1], "spread": [3.4, 2.6, 2.1]}}]}}, "on_the_layer_with_one_molecule_missing": {"the_layer_alone": {"room_above_the_roomiest_site_Å": 4.3, "gap_eV": {"r²SCAN+rVV10": 5.64, "HSE06-D3(BJ)": 6.53}, "band_edges_from_the_vacuum_eV": {"r²SCAN+rVV10": {"highest_filled": -7.07, "lowest_empty": -1.43}, "HSE06-D3(BJ)": {"highest_filled": -7.71, "lowest_empty": -1.18}}, "dipole_e_Å": -0.1}, "binding": {"value": {"quantity": "adsorption energy of the whole precursor, which is negative where it binds", "eV": {"r²SCAN+rVV10": -0.5, "HSE06-D3(BJ)": -0.73, "optB88-vdW": -0.7, "rev-vdW-DF2": -0.44, "ωB97M-V": -0.59}, "agreement": "The slab's 5 methods with dispersion agree on the sign, and span 0.29 eV, or 58% of r²SCAN+rVV10's value."}, "held_by": "no bond or hydrogen bond, going by distances", "shortest_distances_Å": {"its Br to the face's Si": 3.62}, "height_of_its_Ti_above_the_undisturbed_layer's_highest_heavy_atom_Å": 0.7, "bader_charge_of_the_bound_molecule_e": 0.03}, "reactions": [{"sort": "exchange of its Br with the face's O–H", "equation": "O–H* + TiBr₄ → O–TiBr₃* + HBr", "outcome": "DFT converged a saddle, which in the learned potential leads from the whole precursor to the products. On the way in between the inhibitors, the potential found no hump that lay above both its own top of the reaction and a level 1.1 eV under the gas.", "values": [{"quantity": "energy of the saddle, from the layer and the gas apart", "eV": {"r²SCAN+rVV10": 0.32, "HSE06-D3(BJ)": 0.14, "optB88-vdW": 0.13, "rev-vdW-DF2": 0.4, "ωB97M-V": 0.32}, "agreement": "The slab's 5 methods with dispersion agree on the sign, and span 0.27 eV, or 84% of r²SCAN+rVV10's value."}, {"quantity": "barrier, from the bound precursor to the saddle", "eV": {"r²SCAN+rVV10": 0.82, "HSE06-D3(BJ)": 0.87, "optB88-vdW": 0.83, "rev-vdW-DF2": 0.84, "ωB97M-V": 0.91}, "agreement": "The slab's 5 methods with dispersion span 0.09 eV, or 11% of r²SCAN+rVV10's value."}, {"quantity": "that top less the same reaction's on the clean face, each from its own reactants apart, in its own cell and at its own best site, which needn't be the same one", "eV": {"r²SCAN+rVV10": 0.55, "HSE06-D3(BJ)": 0.48, "optB88-vdW": 0.37, "rev-vdW-DF2": 0.5, "ωB97M-V": 0.49}, "agreement": "The slab's 5 methods with dispersion agree on the sign, and span 0.18 eV, or 33% of r²SCAN+rVV10's value."}, {"quantity": "reaction energy with all the products on the surface, from the layer and the gas apart", "eV": {"r²SCAN+rVV10": -0.11, "HSE06-D3(BJ)": -0.33, "optB88-vdW": -0.3, "rev-vdW-DF2": -0.01, "ωB97M-V": -0.24}, "agreement": "The slab's 5 methods with dispersion agree on the sign, and span 0.32 eV, or 291% of r²SCAN+rVV10's value."}, {"quantity": "reaction energy with its last product in the gas, from the layer and the gas apart", "eV": {"r²SCAN+rVV10": 0.24, "HSE06-D3(BJ)": 0.03, "optB88-vdW": 0.08, "rev-vdW-DF2": 0.28, "ωB97M-V": 0.05}, "agreement": "The slab's 5 methods with dispersion agree on the sign, and span 0.25 eV, or 104% of r²SCAN+rVV10's value."}], "states": [{"state": "the reaction's top", "energy_eV": 0.32, "lengths_Å": {"H98–Br139": 1.59, "Ti138–O97": 1.93, "O97–H98": 1.35, "Ti138–Br139": 2.94}, "height_of_its_Ti_above_the_undisturbed_layer's_highest_heavy_atom_Å": -0.3, "bonded_neighbours_Å": {"O97": "Si79 1.65, Ti138 1.93", "H98": "Br139 1.59", "Ti138": "O97 1.93, Br140 2.33, Br141 2.34, Br142 2.35, Br139 2.94", "Br139": "H98 1.59, Ti138 2.94"}, "bader_charges_e": {"O97": -1.42, "H98": 0.42, "Ti138": 1.98, "Br139": -0.45}, "gap_eV": {"r²SCAN+rVV10": 2.55, "HSE06-D3(BJ)": 3.53}, "dipole_e_Å": -0.36}, {"state": "the products on the surface", "energy_eV": -0.11, "lengths_Å": {"H98–Br139": 1.47, "Ti138–O97": 1.82, "O97–H98": 2.78, "Ti138–Br139": 3.32}, "height_of_its_Ti_above_the_undisturbed_layer's_highest_heavy_atom_Å": -0.5, "bonded_neighbours_Å": {"O97": "Si79 1.63, Ti138 1.82", "H98": "Br139 1.47", "Ti138": "O97 1.82, Br140 2.34, Br141 2.34, Br142 2.35", "Br139": "H98 1.47"}, "bader_charges_e": {"O97": -1.4, "H98": 0.27, "Ti138": 2.0, "Br139": -0.28}, "gap_eV": {"r²SCAN+rVV10": 2.91, "HSE06-D3(BJ)": 3.9}, "dipole_e_Å": -0.48}, {"state": "the surface without what leaves", "energy_eV": 0.24, "lengths_Å": {"Ti138–O97": 1.81}, "height_of_its_Ti_above_the_undisturbed_layer's_highest_heavy_atom_Å": -0.6, "bonded_neighbours_Å": {"O97": "Si79 1.64, Ti138 1.81", "Ti138": "O97 1.81, Br140 2.33, Br141 2.33, Br142 2.35"}, "bader_charges_e": {"O97": -1.37, "Ti138": 2.0}, "gap_eV": {"r²SCAN+rVV10": 2.95, "HSE06-D3(BJ)": 4.01}, "dipole_e_Å": -0.29}], "positions_Å": {"the reaction's top": "Si79 11.26 6.66 14.95; O97 11.52 5.70 16.27; H98 10.45 5.41 17.04; Ti138 12.50 6.17 17.87; Br139 9.72 5.43 18.46; Br140 12.11 8.21 18.92; Br141 13.10 4.60 19.50; Br142 14.64 6.54 16.97"}}, {"sort": "an attack across the Si–O bond that anchors the inhibitor", "equation": "O–[C₃H₉Si]* + TiBr₄ → O–TiBr₃* + [C₃H₉Si]Br"}], "rates": {"celsius": [250, 400, 550], "gas_pressure_Pa": 10, "log10_collisions_with_a_site_per_second": [4.1, 4.0, 4.0], "the_whole_molecule": {"vibrations": "estimated", "entropy_of_adsorption_J_per_mol_K_at_400_C_and_1_bar": -172, "desorption": {"log10_rate_constant_per_second": {"r²SCAN+rVV10": ["at once", "at once", "at once"], "rev-vdW-DF2": ["at once", "at once", "at once"], "optB88-vdW": [11.4, 12.7, "at once"], "HSE06-D3(BJ)": [11.1, 12.4, 13.2], "ωB97M-V": [12.5, "at once", "at once"]}}, "log10_share_of_sites_taken_if_it_did_not_react": {"r²SCAN+rVV10": [-9.2, -10.1, -10.6], "rev-vdW-DF2": [-9.8, -10.5, -10.9], "optB88-vdW": [-7.4, -8.6, -9.4], "HSE06-D3(BJ)": [-7.0, -8.4, -9.2], "ωB97M-V": [-8.4, -9.5, -10.1], "spread": [2.8, 2.1, 1.7]}}, "reactions": [{"equation": "O–H* + TiBr₄ → O–TiBr₃* + HBr", "vibrations": "calculated and from the clean face and estimated", "over_its_transition_state_from_the_bound_molecule": {"log10_prefactor_per_second_at_400_C": 12.8, "arrhenius_activation_energy_eV_at_400_C": {"r²SCAN+rVV10": 0.67, "rev-vdW-DF2": 0.7, "optB88-vdW": 0.68, "HSE06-D3(BJ)": 0.73, "ωB97M-V": 0.77}, "log10_rate_constant_per_second": {"r²SCAN+rVV10": [6.3, 7.8, 8.7], "rev-vdW-DF2": [6.1, 7.6, 8.5], "optB88-vdW": [6.2, 7.7, 8.6], "HSE06-D3(BJ)": [5.8, 7.3, 8.3], "ωB97M-V": [5.4, 7.1, 8.1], "spread": [0.9, 0.7, 0.6]}}, "log10_reverse_rate_constant_per_second": {"r²SCAN+rVV10": [8.4, 9.2, 9.7], "rev-vdW-DF2": [8.5, 9.3, 9.8], "optB88-vdW": [8.3, 9.2, 9.7], "HSE06-D3(BJ)": [7.9, 8.9, 9.4], "ωB97M-V": [7.0, 8.2, 8.9], "spread": [1.5, 1.1, 0.9]}, "desorption_of_its_by_product": {"log10_prefactor_per_second_at_400_C": 14.9, "arrhenius_activation_energy_eV_at_400_C": {"r²SCAN+rVV10": 0.25, "optB88-vdW": 0.28, "HSE06-D3(BJ)": 0.27}, "log10_rate_constant_per_second": {"r²SCAN+rVV10": [12.5, 13.1, "at once"], "rev-vdW-DF2": [13.0, "at once", "at once"], "optB88-vdW": [12.2, 12.9, 13.2], "HSE06-D3(BJ)": [12.4, 13.0, "at once"], "ωB97M-V": [13.0, "at once", "at once"], "spread": [0.8, null, null]}}, "log10_chance_that_a_colliding_molecule_reacts_before_it_leaves": {"r²SCAN+rVV10": [-7.0, -6.4, -5.9], "rev-vdW-DF2": [-7.8, -6.9, -6.4], "optB88-vdW": [-5.2, -5.0, -4.8], "HSE06-D3(BJ)": [-5.3, -5.1, -4.8], "ωB97M-V": [-7.1, -6.4, -5.9], "spread": [2.6, 1.9, 1.6]}, "log10_rate_per_site_per_second_if_it_were_the_only_reaction": {"r²SCAN+rVV10": [-2.9, -2.3, -1.9], "rev-vdW-DF2": [-3.7, -2.9, -2.4], "optB88-vdW": [-1.1, -0.9, -0.8], "HSE06-D3(BJ)": [-1.2, -1.0, -0.9], "ωB97M-V": [-3.0, -2.4, -2.0], "spread": [2.6, 2.0, 1.6]}}, {"equation": "O–[C₃H₉Si]* + TiBr₄ → O–TiBr₃* + [C₃H₉Si]Br, where the inhibitor's group is in square brackets", "vibrations": "estimated", "over_its_transition_state_from_the_bound_molecule": {"log10_prefactor_per_second_at_400_C": 12.8, "log10_rate_constant_per_second": {"r²SCAN+rVV10": [-5.1, -1.1, 1.4], "rev-vdW-DF2": [-6.8, -2.5, 0.3], "optB88-vdW": [-6.7, -2.3, 0.4], "HSE06-D3(BJ)": [-6.6, -2.3, 0.5], "ωB97M-V": [-3.4, 0.2, 2.5], "spread": [3.4, 2.7, 2.2]}}, "log10_rate_per_site_per_second_if_it_were_the_only_reaction": {"r²SCAN+rVV10": [-14.3, -11.2, -9.2], "rev-vdW-DF2": [-16.6, -13.0, -10.6], "optB88-vdW": [-14.0, -11.0, -9.0], "HSE06-D3(BJ)": [-13.6, -10.6, -8.7], "ωB97M-V": [-11.8, -9.2, -7.6], "spread": [4.8, 3.8, 3.0]}}]}}, "run_times": ["annealing of the layer with the learned potential PET-MAD and D3(BJ), 2 runs (137 to 149 atoms): 374 to 556 s each on 16 vCPUs (AMD EPYC).", "search for the precursor's poses on the layer with the learned potential PET-MAD and D3(BJ), 2 runs (142 to 154 atoms): 845 to 861 s each on 16 vCPUs (AMD EPYC).", "search for the precursor's reaction in the layer with the learned potential PET-MAD and D3(BJ), 4 runs (142 to 154 atoms): 2,807 to 3,438 s each on 16 vCPUs (AMD EPYC).", "r²SCAN+rVV10 relaxation of a molecule in the DFT code, with the learned potential PET-MAD choosing the steps, 4 runs (2 to 14 atoms): 25 to 77 s each on 8 vCPUs (Intel Xeon).", "r²SCAN+rVV10 single point of a molecule in the DFT code, with a search for lower electronic states, 4 runs (2 to 14 atoms): 16 to 91 s each on 8 vCPUs (AMD EPYC, Intel Xeon).", "r²SCAN+rVV10 relaxation, with the learned potential PET-MAD choosing the steps, 19 runs (128 to 154 atoms): 31 to 398 s each on 16 vCPUs (AMD EPYC, Intel Xeon).", "anneals by molecular dynamics, and relaxations with a learned potential, and not DFT, 6 runs (142 to 154 atoms): 148 to 193 s each on one shared H100.", "r²SCAN+rVV10 single point, with a search for lower electronic states, 16 runs (128 to 154 atoms): 84 to 296 s each on 16 vCPUs (AMD EPYC, Intel Xeon).", "r²SCAN+rVV10 search for a saddle in the DFT code, with the learned potential PET-MAD choosing the steps, 4 runs (142 to 154 atoms): 95 to 137 s each on 16 vCPUs (AMD EPYC, Intel Xeon).", "rev-vdW-DF2 single point, with a search for lower electronic states, 2 runs (137 to 149 atoms): 59 to 65 s each on 16 vCPUs (AMD EPYC).", "optB88-vdW single point, with a search for lower electronic states, 2 runs (137 to 149 atoms): 66 to 127 s each on 16 vCPUs (Intel Xeon).", "HSE06-D3(BJ) single point, with a search for lower electronic states, 2 runs (137 to 149 atoms): 14 to 16 s each on one H200.", "ωB97M-V single point, with a search for lower electronic states, 2 runs (137 to 149 atoms): 24 to 26 s each on one H200.", "rev-vdW-DF2 single point of a molecule in the DFT code, with a search for lower electronic states, 4 runs (2 to 14 atoms): 32 to 88 s each on 8 vCPUs (AMD EPYC, Intel Xeon).", "optB88-vdW single point of a molecule in the DFT code, with a search for lower electronic states, 4 runs (2 to 14 atoms): 15 to 45 s each on 8 vCPUs (AMD EPYC, Intel Xeon).", "HSE06-D3(BJ) single point of a molecule in the DFT code, with a search for lower electronic states (5 atoms): 22 s on 16 vCPUs (AMD EPYC).", "ωB97M-V single point of a molecule in the DFT code, with a search for lower electronic states (5 atoms): 31 s on 16 vCPUs (AMD EPYC).", "HSE06-D3(BJ) single point of a molecule in the DFT code, with a search for lower electronic states, 3 runs (2 to 14 atoms): 38 to 97 s each on 8 vCPUs (AMD EPYC, Intel Xeon).", "ωB97M-V single point of a molecule in the DFT code, with a search for lower electronic states, 3 runs (2 to 14 atoms): 38 to 98 s each on 8 vCPUs (AMD EPYC).", "rev-vdW-DF2 single points on 7 structures in the DFT code, with a search for lower electronic states, 2 runs (142 to 154 atoms): 327 to 480 s each on 16 vCPUs (AMD EPYC, Intel Xeon).", "optB88-vdW single points on 7 structures in the DFT code, with a search for lower electronic states, 2 runs (142 to 154 atoms): 334 to 1,216 s each on 16 vCPUs (AMD EPYC, Intel Xeon).", "HSE06-D3(BJ) single points on 7 structures in the DFT code, with a search for lower electronic states, 2 runs (142 to 154 atoms): 2,665 to 2,966 s each on 16 vCPUs (Intel Xeon).", "ωB97M-V single points on 7 structures in the DFT code, with a search for lower electronic states, 2 runs (142 to 154 atoms): 5,728 to 13,982 s each on 16 vCPUs (Intel Xeon).", "r²SCAN+rVV10 force constants by finite differences in the DFT code, 2 runs (137 to 142 atoms): 168 to 1,128 s each on 16 vCPUs (AMD EPYC, Intel Xeon).", "r²SCAN+rVV10 force constants by finite differences in the DFT code (5 atoms): 434 s on 8 vCPUs (Intel Xeon)."]}